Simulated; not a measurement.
{"material": "amorphous SiO₂/largely crystalline HfO₂ with an oxide layer of C, at 3.6×10¹⁴ cations/cm²", "family": "thinner and thicker dipole layers between amorphous silica and largely crystalline hafnia", "design": {"dopant": "C", "codopant": null, "share": 50, "cations": 4}, "added_cations_1e14_per_cm2": {"C": 3.63}, "method": "Learned potentials made this structure. NEP89 quenched the two films, and PET-MAD relaxed them, and then, with every mass set to 25 u, melted the middle of the stack at 5000 K, held it at 3200 K for 4.5 ps, cooled it to 1400 K in 9 ps and then to 100 K, and relaxed it. r²SCAN at 500 eV (PAW, Γ point, dipole correction) then relaxed it for up to 12 steps, towards 0.12 eV/Å. Atoms tagged 0 stayed where the potentials put them, and those tagged 2 moved as one body. The undoped stacks' and crystalline oxides' values were calculated beforehand in the DFT code, with the same PAW files. A threshold shift is the vacuum step of a blank, which is the same stack with a layer of HfO₂, less this stack's. In trials with C alone, at eight cations a cell, no chain of bonds joined the silica to the hafnia in 12 of 16 cells. The shift of such a cell is that of two separate faces with the oxide between them, and not of a bonded gate stack. About half of the carbon was free CO₂. The blank's layer has as many cations as this one. What HSE06 adds to the blank is taken from a blank with eight. No cell was tested for whether bonds still join the silica to the hafnia.", "check_against_measurements": "At this dose the method failed its check. With La, Al and Y, mean shifts from the blank were 0.165 V off, where predicting no shift gives 0.166, though the three came out in the measured order. From the stack with no layer, which wasn't the check's zero, they were 0.05 V off. The measured values were interpolated or scaled from other doses, and the other elements and quantities are unchecked at this one. No measured shift was compared for C.", "limits": "There is no silicon channel, gate metal or fixed charge, and the layer was put at the interface by hand. The potentials have no explicit long-range electrostatics. PET-MAD's energies favour large dipoles more than r²SCAN's do, so it probably exaggerates differences between layers. The slab's free faces can set its gap. The melt's height is fixed by an assumed volume for each oxide, which the added thickness mostly repeats.", "note": "This is one small glass. Its step scatters from glass to glass by 0.6 to 1.2 V, depending on the layer, so only the mean of many is a prediction. A state's shares are as the DFT code divides it among the atoms, and another division would give other shares.", "zero_of_the_shifts": "The blank only adds HfO₂ to HfO₂, which should shift nothing, yet its vacuum step lies 0.21 ± 0.05 V from that of the stack with no layer, for an unknown cause. So the zero of these shifts is unsure by about that much, and those from the blank were mostly more negative than the measured ones.", "r2SCAN": {"vacuum_step_hafnia_less_silica_eV": 0.818, "slab_gap_eV": 1.951, "highest_filled_state_shares": {"Si": 0.0, "O": 0.94, "Hf": 0.06, "C": 0.0}, "lowest_empty_state_shares": {"Si": 0.49, "O": 0.51, "Hf": 0.0, "C": 0.0}, "threshold_shift_V": -2.262, "largest_force_left_eV_per_angstrom": 0.799, "dopants": {"C": {"effective_coordination_number": 2.23, "oxygen_bond_angstrom": 1.19, "share_of_its_oxygens_on_Si": 0.11, "share_of_its_oxygens_on_Hf": 0.22}}, "Si_O_Si_bridges": 44, "oxygens_on_one_Si": 6, "O_O_bonds": 0}, "structure_from_the_learned_potentials": {"cell_angstrom": [10.5, 10.5, 28.0], "elements": "Si O O O O O O Si O Si O O Si O Si Si O O O O O O O Si O Si Si Si O Si O O Si O Si O O O Si Si O O O O O O Si Si O O O O O O Si Si O O O O O Si Si O O O O Si O Si O Si Hf O O Hf O O Hf Hf Hf O O Hf O O Hf O O O O O O Hf Hf O O Hf O O O O O O O O Hf O O Hf O O Hf Hf O O Hf O O O O O O Hf O Hf O O O Hf O O O Hf Hf Hf Hf O O O O O Hf Hf O O O C C O O O O C O C", "tags": "111010101010111010011001010101100011111010010110000111001101001101000001211112221112221121212212111211121112221221221211222121111212212121212222111111111111", "positions_angstrom": [[6.973, 4.172, 12.677], [2.214, 10.458, 11.296], [3.718, 4.374, 15.387], [4.388, 4.452, 5.99], [2.862, 7.886, 11.499], [7.135, 4.186, 5.923], [2.456, 2.402, 12.575], [8.097, 5.47, 6.299], [6.258, 3.415, 11.397], [2.338, 1.19, 5.735], [6.449, 1.368, 9.734], [5.652, 2.505, 7.368], [5.613, 6.284, 9.018], [6.482, 3.526, 14.048], [9.649, 4.536, 11.471], [0.326, 8.301, 8.36], [8.184, 8.034, 11.676], [5.387, 7.601, 7.968], [7.51, 8.94, 6.901], [6.01, 1.101, 12.593], [4.008, 5.92, 12.89], [2.685, 3.723, 7.703], [7.8, 0.941, 7.492], [1.406, 3.53, 13.153], [9.202, 10.196, 5.346], [5.812, 1.854, 11.19], [0.176, 9.542, 5.677], [3.289, 5.582, 14.375], [9.549, 5.746, 5.598], [2.732, 1.486, 11.286], [9.869, 6.123, 11.258], [5.148, 8.707, 5.706], [6.307, 1.23, 8.14], [0.181, 9.492, 7.292], [1.785, 8.926, 10.928], [0.146, 3.404, 7.854], [9.589, 8.04, 9.381], [4.368, 6.177, 10.107], [9.515, 4.205, 8.519], [5.132, 10.328, 5.962], [6.844, 5.784, 12.485], [1.743, 5.409, 5.762], [5.978, 4.854, 8.204], [10.112, 1.388, 15.69], [0.517, 6.892, 7.57], [1.962, 2.15, 9.949], [4.145, 6.91, 11.608], [0.481, 6.482, 5.996], [0.49, 7.967, 5.21], [2.345, 2.781, 5.277], [3.814, 0.568, 5.417], [6.915, 6.58, 9.949], [1.597, 8.71, 9.313], [0.548, 3.853, 11.821], [2.765, 4.144, 6.132], [6.256, 7.944, 6.638], [9.134, 3.97, 10.025], [5.48, 7.847, 11.778], [8.501, 5.274, 7.874], [4.233, 1.679, 10.782], [6.557, 0.323, 5.3], [7.849, 10.387, 6.23], [6.88, 7.078, 11.516], [0.334, 8.582, 11.595], [1.267, 0.123, 5.105], [1.884, 4.928, 13.761], [5.297, 0.058, 7.588], [2.272, 2.344, 8.448], [1.971, 1.234, 7.318], [5.749, 4.013, 6.814], [7.004, 6.656, 6.019], [9.608, 7.705, 10.986], [10.088, 2.243, 22.46], [5.115, 7.814, 17.905], [9.516, 4.956, 18.469], [0.61, 5.96, 18.771], [0.586, 8.569, 14.932], [3.69, 3.992, 22.886], [2.248, 7.49, 21.364], [4.838, 5.74, 22.452], [3.006, 4.036, 17.268], [1.793, 5.744, 17.155], [7.673, 9.47, 17.205], [10.086, 5.742, 22.468], [6.088, 5.741, 20.868], [6.13, 0.49, 22.834], [0.709, 2.068, 18.711], [1.764, 3.922, 19.126], [8.938, 7.493, 22.895], [8.686, 0.603, 11.319], [8.942, 0.499, 22.894], [1.933, 2.205, 17.078], [8.939, 3.991, 22.89], [4.837, 9.238, 22.458], [1.003, 9.216, 18.72], [0.838, 9.236, 20.883], [7.036, 2.292, 17.03], [6.108, 1.599, 14.575], [7.673, 0.707, 15.117], [0.881, 3.994, 22.833], [7.268, 7.458, 19.304], [4.184, 5.474, 18.105], [2.096, 0.562, 19.246], [3.366, 9.239, 21.07], [7.394, 0.573, 19.243], [10.309, 0.146, 18.057], [3.272, 7.282, 17.286], [8.617, 2.244, 21.071], [0.882, 0.492, 22.833], [7.503, 7.492, 21.361], [4.522, 1.006, 15.64], [3.69, 7.49, 22.885], [10.089, 9.242, 22.47], [8.312, 4.046, 17.273], [8.616, 9.244, 21.084], [3.362, 5.741, 21.069], [3.447, 0.721, 17.252], [0.844, 2.241, 20.877], [6.969, 3.974, 19.15], [4.986, 0.217, 18.428], [0.836, 5.745, 20.881], [3.369, 2.239, 21.076], [6.131, 3.997, 22.833], [6.04, 2.094, 18.773], [3.69, 0.488, 22.889], [6.438, 9.215, 18.64], [4.273, 2.632, 18.032], [8.603, 4.008, 12.552], [10.289, 7.724, 18.456], [7.504, 0.494, 21.366], [2.259, 7.46, 19.212], [8.615, 5.744, 21.08], [6.13, 7.487, 22.829], [6.081, 5.937, 18.622], [7.501, 3.994, 21.361], [8.529, 0.73, 16.999], [4.837, 2.241, 22.465], [8.126, 7.784, 14.732], [6.091, 2.247, 20.882], [6.954, 5.456, 16.979], [0.88, 7.493, 22.842], [6.091, 9.237, 20.876], [2.252, 3.99, 21.36], [2.253, 0.49, 21.362], [10.016, 0.293, 13.187], [9.452, 3.523, 15.535], [0.576, 2.685, 14.254], [10.171, 2.531, 15.204], [8.761, 7.031, 15.331], [9.356, 2.415, 18.11], [9.412, 6.251, 15.898], [3.306, 6.935, 15.268], [2.537, 9.274, 17.253], [1.401, 9.333, 14.632], [2.227, 10.09, 14.332], [9.336, 0.44, 12.268]]}, "structure_after_r2SCAN": {"cell_angstrom": [10.5, 10.5, 28.0], "elements": "Si O O O O O O Si O Si O O Si O Si Si O O O O O O O Si O Si Si Si O Si O O Si O Si O O O Si Si O O O O O O Si Si O O O O O O Si Si O O O O O Si Si O O O O Si O Si O Si Hf O O Hf O O Hf Hf Hf O O Hf O O Hf O O O O O O Hf Hf O O Hf O O O O O O O O Hf O O Hf O O Hf Hf O O Hf O O O O O O Hf O Hf O O O Hf O O O Hf Hf Hf Hf O O O O O Hf Hf O O O C C O O O O C O C", "tags": "111010101010111010011001010101100011111010010110000111001101001101000001211112221112221121212212111211121112221221221211222121111212212121212222111111111111", "positions_angstrom": [[6.959, 4.129, 12.622], [2.246, 10.41, 11.264], [3.676, 4.213, 15.005], [4.388, 4.452, 5.99], [2.861, 7.831, 11.456], [7.135, 4.186, 5.923], [2.566, 2.432, 12.447], [8.097, 5.47, 6.299], [6.193, 3.435, 11.33], [2.338, 1.19, 5.735], [6.514, 1.396, 9.701], [5.652, 2.505, 7.368], [5.628, 6.283, 8.995], [6.511, 3.449, 13.978], [9.627, 4.468, 11.4], [0.326, 8.301, 8.36], [8.204, 7.981, 11.658], [5.387, 7.601, 7.968], [7.51, 8.94, 6.901], [6.149, 1.057, 12.448], [4.049, 5.727, 12.622], [2.685, 3.723, 7.703], [7.8, 0.941, 7.492], [1.433, 3.497, 12.968], [9.202, 10.196, 5.346], [5.827, 1.858, 11.128], [0.176, 9.542, 5.677], [3.278, 5.474, 14.076], [9.549, 5.746, 5.598], [2.784, 1.427, 11.23], [9.887, 6.052, 11.17], [5.148, 8.707, 5.706], [6.307, 1.23, 8.14], [0.181, 9.492, 7.292], [1.793, 8.886, 10.918], [0.171, 3.406, 7.859], [9.59, 8.021, 9.368], [4.338, 6.182, 9.984], [9.488, 4.16, 8.493], [5.132, 10.328, 5.962], [6.868, 5.745, 12.446], [1.743, 5.409, 5.762], [5.978, 4.854, 8.204], [10.104, 1.214, 15.3], [0.517, 6.892, 7.57], [1.955, 2.085, 9.926], [4.146, 6.862, 11.493], [0.481, 6.482, 5.996], [0.49, 7.967, 5.21], [2.345, 2.781, 5.277], [3.814, 0.568, 5.417], [6.921, 6.564, 9.927], [1.602, 8.695, 9.297], [0.512, 3.715, 11.654], [2.765, 4.144, 6.132], [6.256, 7.944, 6.638], [9.055, 3.909, 9.971], [5.47, 7.798, 11.713], [8.501, 5.274, 7.874], [4.271, 1.583, 10.679], [6.557, 0.323, 5.3], [7.849, 10.387, 6.23], [6.885, 7.045, 11.505], [0.341, 8.532, 11.578], [1.267, 0.123, 5.105], [1.822, 4.966, 13.456], [5.297, 0.058, 7.588], [2.272, 2.344, 8.448], [1.971, 1.234, 7.318], [5.749, 4.013, 6.814], [7.004, 6.656, 6.019], [9.62, 7.646, 10.965], [10.126, 2.099, 22.005], [5.152, 7.661, 17.469], [9.547, 4.859, 17.837], [0.611, 5.825, 18.324], [0.004, 8.894, 14.9], [3.728, 3.848, 22.431], [2.285, 7.346, 20.91], [4.876, 5.596, 21.998], [2.994, 3.892, 16.905], [1.811, 5.621, 16.721], [7.759, 9.229, 16.853], [10.124, 5.598, 22.013], [6.126, 5.597, 20.413], [6.168, 0.346, 22.379], [0.698, 1.922, 18.282], [1.759, 3.789, 18.685], [8.976, 7.349, 22.44], [9.18, 0.583, 10.254], [8.979, 0.355, 22.44], [1.932, 2.057, 16.667], [8.977, 3.847, 22.435], [4.875, 9.094, 22.003], [1.022, 9.064, 18.291], [0.875, 9.091, 20.428], [6.972, 2.088, 16.545], [6.213, 1.473, 14.475], [7.734, 0.413, 14.788], [0.919, 3.85, 22.378], [7.295, 7.298, 18.862], [4.193, 5.332, 17.702], [2.127, 0.423, 18.798], [3.403, 9.095, 20.616], [7.427, 0.435, 18.768], [10.341, 0.018, 17.661], [3.305, 7.155, 16.9], [8.655, 2.099, 20.616], [0.919, 0.348, 22.378], [7.541, 7.348, 20.906], [4.524, 0.769, 15.265], [3.728, 7.346, 22.43], [10.126, 9.098, 22.015], [8.254, 3.873, 16.822], [8.654, 9.1, 20.629], [3.4, 5.597, 20.614], [3.433, 0.563, 16.874], [0.882, 2.097, 20.422], [7.002, 3.814, 18.671], [4.998, 0.069, 18.028], [0.874, 5.601, 20.426], [3.406, 2.095, 20.621], [6.169, 3.853, 22.378], [6.03, 1.928, 18.346], [3.728, 0.344, 22.434], [6.452, 9.047, 18.224], [4.277, 2.48, 17.613], [8.582, 3.938, 12.464], [10.3, 7.589, 18.037], [7.542, 0.349, 20.912], [2.279, 7.326, 18.771], [8.653, 5.599, 20.625], [6.168, 7.343, 22.374], [6.101, 5.796, 18.181], [7.539, 3.85, 20.906], [8.548, 0.511, 16.655], [4.874, 2.096, 22.01], [7.363, 7.72, 14.47], [6.128, 2.103, 20.428], [6.942, 5.32, 16.522], [0.918, 7.349, 22.388], [6.129, 9.092, 20.421], [2.29, 3.846, 20.905], [2.291, 0.345, 20.907], [9.972, 0.76, 12.425], [9.4, 3.335, 15.127], [0.746, 2.619, 14.125], [10.189, 2.377, 14.881], [8.23, 7.017, 14.796], [9.336, 2.275, 17.69], [9.112, 6.303, 15.065], [3.344, 6.849, 14.898], [2.541, 9.126, 16.826], [0.924, 9.474, 14.477], [1.856, 10.033, 14.044], [9.558, 0.671, 11.35]]}, "run_times": ["melt and quench of 2 cells with the learned potential PET-MAD, 64 runs (156 atoms): 2,138 to 4,787 s each on 4 vCPUs (AMD EPYC, Intel Xeon).", "r²SCAN relaxation, 121 runs (156 atoms): 128 to 679 s each on 16 vCPUs (AMD EPYC, Intel Xeon).", "HSE06 single point, 3 runs (156 atoms): 426 to 552 s each on 16 vCPUs (AMD EPYC)."]}